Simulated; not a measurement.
{"formula": "TmFeO3", "space_group": "Pnma", "property": "Bader charges", "method": {"name": "r²SCAN+U (U = 2.5 eV on Fe), with Bader's analysis of the density", "program": "our DFT code", "known_error": "In our tests on ten compounds of lanthanides with 4f in the core, our DFT code's charge on the lanthanide was 0.03 to 0.08 e higher than VASP's, and no other element's differed by more."}, "notes": ["A Bader charge is not an oxidation state: in a salt it's usually smaller, and in an alloy it also counts how the atoms share the space.", "Our own script averages the atoms' charges, and gives any maximum of the density on a bond between two like atoms of a non-metal or metalloid to those atoms.", "The remaining notes are on the crystal's structure and ground state.", "Tm is calculated as trivalent, with its 4f electrons held in the core, so their moment and levels are left out. Its PAW file is pslibrary's, regenerated with an added f projector that was set by agreement with VASP.", "Tm's empty 4f level may really lie below the conduction band, and narrow the gap.", "In our tests on oxides, the gap in r²SCAN with a U missed measured ones by 0.5 eV on average, and was about as often too wide as too narrow.", "r²SCAN+U can choose the wrong magnetic order, or give one to a crystal that really has none."], "structure": {"cell": {"a": 5.558, "b": 7.574, "c": 5.207}, "sites": [["Tm", "4c", 0.0724, 0.25, 0.4781], ["Fe", "4a", 0, 0, 0], ["O", "4c", 0.4532, 0.25, 0.6227], ["O", "8d", 0.1934, 0.5626, 0.6898]], "relaxed_in": "r²SCAN+U (U = 2.5 eV on Fe)", "starting_structure": "a measured one from the Crystallography Open Database"}, "values": {"mean_charges_e": {"Tm": 2.2, "Fe": 1.89, "O": -1.37}, "mean_basin_volumes_Å3": {"Tm": 11.9, "Fe": 7.3, "O": 11.9}}, "ground_state": {"method": "r²SCAN+U", "program": "our DFT code", "energy_above_hull_meV_per_atom": 0, "magnetic_order_without_4f_moments": "antiferromagnetic"}, "run_times": {"this_property": ["Our DFT code, r²SCAN+U single point with Bader charges (20 atoms, 200 k-points, spin-polarised): 40 s on 16 vCPUs (AMD EPYC)."]}}